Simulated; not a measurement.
{"material": "amorphous ZrO₂", "defect": "interstitial H", "method": "These results are calculated by density functional theory, in the hybrid HSE06 unless a key names another functional. The film is modelled by 6 periodic cells, with no surface, which were chosen from 12 for a low energy and a wide gap. First the learned potential PET-MAD-S 1.6 quenched them from the melt at about 70 K/ps, with springs to keep hot anions from pairing. r²SCAN then aged each by keeping whichever of over 100 local disturbances lowered it, and r²SCAN+rVV10 relaxed it to zero stress. Plain r²SCAN then relaxed its atoms once more. Each site is a random hollow of a cell. The film only relaxes about the defect, and isn't melted or annealed with it, so an impurity that was there during growth may be bonded otherwise. The search can move the defect by a bond or more, and to another place at each charge. Our plane-wave PAW DFT code relaxed each charge at fixed volume and spin, first in r²SCAN (500 eV) from distorted starts and from the neighbouring charges' structures, and then in HSE06 (450 eV) from the best of those, at Γ. Spin–orbit coupling and zero-point motion are left out. Charged cells have Kumagai and Oba's correction, and vertical levels that of Gake et al., both in our own code, with the film's dielectric constants from perturbation theory in r²SCAN, at Γ in one to three of its cells.", "known_error": "In our tests, mostly on vacancies, H and main-group guests in oxides and nitrides, a site's thermodynamic level in HSE06 moved by 0.05 eV in VASP at the same structures (root mean square), by 0.2 in a cell four times as large, and by 0.2 with 60% more starts, which moved a mean of six sites by 0.1. Most hardly moved, and a few by 1 eV or more. Those starts moved HSE06's vertical levels by 0.4 eV, and formation energies in both HSE06 and r²SCAN by 0.2, apart from two sites in Si₃N₄. Where we compared them, HSE06's gaps of such cells lay from about 1.5 eV under measured ones (SiO₂ and AlN) to about 1 over (Nb₂O₅), so whether a level near an edge is in a real film's gap isn't settled.", "check_against_measurements": "In HSE06, eleven vertical levels in amorphous oxides were 0.9 eV from measured absorption, photoemission and detrapping energies (root mean square), which misses our bar of 0.6, though an absorption also has the attraction that these leave out. The error in a change was 1.2 eV, against 2.1 for predicting none. HSE06's thermodynamic levels in two silicate glasses failed against redox potentials in melts: under 80% of pairs were in order, and changes were worse than predicting none. A melt compensates each charge and these cells don't, and the errors follow the defect's charge, by about 1 eV for each unit.", "definitions": "A level is the Fermi level at which two relaxed charges are equal in energy, whatever barrier lies between them. A vertical level keeps the atoms of its first charge, and has no attraction between electron and hole. Each method's edges are its own highest filled and lowest empty levels of the same cell with nothing added. They can be tail states, and they and the film's own traps can lie on the miscoordinated atoms that a fast quench leaves. U is the level at which a charge gains an electron less that at which it loses one. It is given only at sites where every carrier is on or beside the defect, so its mean needn't be the difference of the mean levels. A carrier counts as spread if under about half of it lies in a sphere of 15 atoms' volume. So small a cell can't hold a shallow, hydrogen-like state. A state with no unpaired electron is spin-restricted. Each method has its own state of each charge, which is the lowest that it found, except that one with a spread carrier has to be 0.7 eV lower to count, and one with a carrier trapped elsewhere 0.5 eV. Charges that weren't tried can be lower, as the film itself can trap further carriers. A bond is any contact within 0.45 Å of the covalent radii's sum that no third atom bridges at over 80°. Formation energies have the Fermi level at the method's own valence edge, and exchange atoms with H₂ molecules. They leave out what the glass itself gained, where undoing the defect shows a gain. An atom's spin or share is that in its Voronoi cell.", "charges_tried": ["+1", "0", "−1"], "site": "9 of 12", "place_angstrom": [4.7, 7.58, 10.08], "the_host_cells_atoms_by_number_of_bonds_in_r2scan": {"O": {"2": 2, "3": 44, "4": 26}, "Zr": {"5": 1, "6": 14, "7": 17, "8": 4}}, "structure_before_relaxing_made_from_the_r2scan_host": {"lattice_angstrom": [[10.934, -0.122, 0.162], [-0.114, 11.28, 0.072], [0.161, 0.07, 10.862]], "positions_angstrom": {"O1": [3.13, 9.31, 3.2], "O2": [2.6, 5.38, 9.8], "O3": [5.47, 4.79, 5.38], "O4": [10.8, 6.61, 10.31], "O5": [4.55, 7.03, 3.26], "O6": [2.62, 10.76, 8.12], "O7": [4.6, 0.75, 9.43], "O8": [3.43, 4.46, 2.07], "O9": [6.38, 7.21, 7.99], "O10": [10.29, 1.44, 11.53], "O11": [7.09, 6.42, 3.68], "O12": [6.81, 1.28, 4.74], "O13": [9.45, -0.11, 6.65], "O14": [0.7, 9.49, 3.93], "O15": [7.52, 9.7, 7.96], "O16": [8.4, 7.69, 9.93], "O17": [2.09, 2.19, 8.44], "O18": [2.09, 0.56, 2.9], "O19": [9.95, 2.79, 7.47], "O20": [8.09, 10.7, 4.19], "O21": [4.83, 9.09, 8.9], "O22": [7.8, 10.85, 10.19], "O23": [1.36, 7.56, 6.01], "O24": [4.35, 2.72, 0.36], "O25": [3.5, 4.63, 7.32], "O26": [9.49, 7.07, 3.08], "O27": [10.01, 9.75, 10.71], "O28": [7.24, 2.45, 10.12], "O29": [2.85, 8.97, 0.73], "O30": [9.56, 6.37, 6.43], "O31": [8.59, 5.69, 1.14], "O32": [11.3, 3.45, 9.98], "O33": [6.01, 9.33, 2.89], "O34": [0.92, 5.54, 1.14], "O35": [10.4, 11.09, 2.65], "O36": [4.42, 11.37, 4.52], "O37": [10.81, 5.21, 4.39], "O38": [1.76, 3.09, 3.58], "O39": [4.76, 0.81, 1.92], "O40": [8.69, 3.93, 5.16], "O41": [4.44, 7.04, 6.27], "O42": [0.84, 10.7, 6.16], "O43": [-0.87, 3.77, 2.12], "O44": [10.79, 1.36, 4.8], "O45": [3.03, 5.32, 4.55], "O46": [4.48, 3.01, 3.83], "O47": [6.97, 3.86, 3.37], "O48": [7.43, 1.69, 7.17], "O49": [7.08, 4.29, 7.31], "O50": [3.61, 6.7, 0.73], "O51": [1.58, 7.08, 3.39], "O52": [0.49, 8.33, 1.2], "O53": [8.52, -2.15, 1.88], "O54": [2.6, 1.38, 5.91], "O55": [9.32, 8.7, 5.12], "O56": [7.27, 0.68, 1.59], "O57": [3.28, 9.25, 5.98], "O58": [-0.09, 0.63, 8.6], "O59": [2.0, -0.06, 10.96], "O60": [5.85, 5.12, 1.22], "O61": [8.75, 4.98, 9.45], "O62": [4.89, 2.57, 6.55], "O63": [2.16, 8.43, 9.18], "O64": [5.61, 5.13, 9.49], "O65": [1.75, 2.48, 11.95], "O66": [5.15, 10.12, 0.27], "O67": [11.18, 5.35, 8.0], "O68": [6.61, 9.12, 5.47], "O69": [5.36, 10.92, 7.0], "O70": [6.27, 7.72, 11.27], "O71": [10.48, 8.63, 8.12], "O72": [1.26, 3.57, 6.27], "Zr73": [6.75, 3.14, 5.47], "Zr74": [9.7, 6.71, 8.46], "Zr75": [10.09, 10.6, 4.74], "Zr76": [8.11, 3.04, 8.47], "Zr77": [9.52, 7.8, 0.93], "Zr78": [0.22, 1.96, 2.57], "Zr79": [1.01, 1.56, 10.16], "Zr80": [1.61, 5.07, 3.0], "Zr81": [6.15, 0.06, 3.25], "Zr82": [8.96, -0.27, 1.03], "Zr83": [0.53, 1.47, 6.7], "Zr84": [10.26, 4.59, 0.39], "Zr85": [1.49, 9.95, 1.99], "Zr86": [1.77, 4.26, 8.33], "Zr87": [3.31, 3.48, 5.48], "Zr88": [4.24, 4.82, 10.97], "Zr89": [5.41, 5.53, 7.36], "Zr90": [6.99, 5.89, -0.26], "Zr91": [7.69, 8.39, 3.82], "Zr92": [8.64, 5.02, 3.35], "Zr93": [4.13, 0.97, 7.46], "Zr94": [3.44, 10.21, 9.93], "Zr95": [5.26, 5.06, 3.3], "Zr96": [5.36, 8.72, 6.94], "Zr97": [4.59, 8.38, 1.72], "Zr98": [3.38, 2.28, 2.22], "Zr99": [1.96, 7.23, 10.82], "Zr100": [10.34, 4.45, 6.24], "Zr101": [7.32, 11.15, 6.26], "Zr102": [2.62, 10.86, 4.73], "Zr103": [10.79, 7.36, 4.73], "Zr104": [9.37, 10.25, 8.75], "Zr105": [3.12, 7.51, 4.69], "Zr106": [1.57, 9.12, 7.35], "Zr107": [6.62, 9.15, 9.83], "Zr108": [5.93, 1.19, 10.98], "H109": [4.7, 7.58, 10.08]}}, "gap_in_hse06_ev": 5.15, "gap_in_r2scan_ev": 3.99, "levels": [{"charges": "+1/0", "above_valence_edge_in_hse06_ev": 4.65, "below_conduction_edge_in_hse06_ev": 0.49, "above_valence_edge_in_r2scan_ev": 3.8, "notes_on_hse06": ["Here a carrier lies mainly on the film's atoms beyond the defect's first neighbours at charge 0, in a trap that the film has anyway or that the defect made."]}, {"charges": "0/−1", "above_valence_edge_in_hse06_ev": 3.43, "below_conduction_edge_in_hse06_ev": 1.71, "above_valence_edge_in_r2scan_ev": 2.48, "notes_on_hse06": ["Here a carrier lies mainly on the film's atoms beyond the defect's first neighbours at charge 0, in a trap that the film has anyway or that the defect made."]}, {"charges": "+1/−1", "above_valence_edge_in_hse06_ev": 4.04, "below_conduction_edge_in_hse06_ev": 1.1, "above_valence_edge_in_r2scan_ev": 3.14}], "vertical_levels": [{"from_charge": "−1", "to_charge": "0", "above_valence_edge_in_hse06_ev": 0.6, "below_conduction_edge_in_hse06_ev": 4.55}], "states_in_hse06": [{"charge": "+1", "unpaired_electrons": 0, "carriers": "on or beside the defect", "lowest_of_the_charges_tried_at_fermi_levels": "below 4.04 eV", "formation_energy_in_hse06_ev": -3.33, "formation_energy_in_r2scan_ev": -2.44, "correction_included_in_hse06_ev": 0.09, "bonds_of_the_added_H": "O at 0.96 Å", "unpaired_electrons_tried_in_either_method": [0], "starts": {"HSE06": 1, "r²SCAN": 31}, "largest_force_ev_per_angstrom": 0.028, "relaxed_positions_of_atoms_that_moved_over_0.15_angstrom": {"O9": [6.46, 7.14, 7.78], "O30": [9.22, 6.27, 6.6], "Zr74": [9.7, 6.71, 8.62], "Zr103": [10.9, 7.47, 4.51], "H109": [-2.64, 6.51, 6.21]}}, {"charge": "0", "unpaired_electrons": 1, "carriers": "some trapped elsewhere in the film", "formation_energy_in_hse06_ev": 1.33, "formation_energy_in_r2scan_ev": 1.36, "bonds_of_the_added_H": "O at 0.99 Å", "atoms_with_most_spin": [{"atom": "Zr100", "spin": 0.3, "from_the_added_atom_angstrom": 2.8, "bonds": "O at 2.04, O at 2.11, O at 2.11, O at 2.11, O at 2.16, O at 2.19 Å"}, {"atom": "Zr74", "spin": 0.29, "from_the_added_atom_angstrom": 2.9, "bonds": "O at 2.09, O at 2.11, O at 2.17, O at 2.21, O at 2.21, O at 2.23 Å"}], "other_minima": [{"uncorrected_energy_over_this_in_hse06_ev": 1.09, "unpaired_electrons": 1, "carriers": "on or beside the defect"}], "unpaired_electrons_tried_in_either_method": [1], "starts": {"HSE06": 2, "r²SCAN": 30}, "largest_force_ev_per_angstrom": 0.009, "relaxed_positions_of_atoms_that_moved_over_0.15_angstrom": {"O23": [1.42, 7.43, 6.15], "O30": [9.74, 6.49, 6.35], "O61": [8.76, 4.93, 9.59], "O67": [11.37, 5.47, 7.93], "H109": [1.18, 6.68, 6.73]}}, {"charge": "−1", "unpaired_electrons": 0, "lowest_of_the_charges_tried_at_fermi_levels": "above 4.04 eV", "formation_energy_in_hse06_ev": 4.76, "formation_energy_in_r2scan_ev": 3.84, "correction_included_in_hse06_ev": 0.05, "bonds_of_the_added_H": "Zr at 2.04, Zr at 2.04 Å", "unpaired_electrons_tried_in_either_method": [0], "starts": {"HSE06": 1, "r²SCAN": 24}, "largest_force_ev_per_angstrom": 0.021, "relaxed_positions_of_atoms_that_moved_over_0.15_angstrom": {"O9": [6.32, 7.15, 8.66], "O15": [7.54, 9.52, 7.95], "O41": [4.34, 7.12, 6.53], "O64": [5.61, 4.94, 9.49], "Zr96": [5.69, 8.55, 7.04], "H109": [-4.28, 6.99, 6.26]}}]}